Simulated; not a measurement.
{"formula": "Tb3WB7", "space_group": "Cmcm", "property": "Seebeck coefficient against doping and temperature", "of": {"carriers": "electrons"}, "method": {"name": "Boltzmann equation at a constant relaxation time, on HSE06's bands without spin–orbit coupling, as our own script fitted them to its levels and r²SCAN's", "program": "Our DFT code and BoltzTraP2 26.3.1", "known_error": "In our tests on five undoped semimetals at 300 K, it had the wrong sign in two, and missed the measured coefficients by 8 to 79 μV/K, while it gave another, Fe₂VAl, a false gap of about 1 eV. In later tests with our DFT code on ScAs and WSi₂, whose bands overlap by over 1 eV, it had the right signs, and missed their small coefficients by up to 7 μV/K. Our only test on a doped crystal whose bands overlap by over 0.1 eV in r²SCAN was Cu₃SbSe₄, which is really a semiconductor, and there it missed measured coefficients by up to 370 μV/K. Those tests were with spin–orbit coupling."}, "notes": ["BoltzTraP2 interpolated the bands from 721 k-points that symmetry leaves distinct, and misses further points near the edges by about 6 meV.", "Each mass is that of one parabolic band with as many electrons and the same conductivity or Seebeck coefficient. Those are of the electrons alone, and count the undoped crystal's own among them.", "The values without an axis are for grains of all orientations side by side.", "While one sign of carrier conducts, the coefficient depends on how the relaxation time changes with energy, and not on its length. The second set of values has scattering in proportion to the density of states, which in doped crystals missed measurements by more, nearly always falling short, and sometimes had the wrong sign. Among undoped semimetals it had the measured sign in CoSi, NbP, NbAs, TaAs and ScAs, but on r²SCAN's bands not in Fe₂VAl.", "Doping only moves the Fermi level in the static crystal's bands, which is crude at 10²¹ per cm³. Phonon drag and polarons are left out, and whether the crystal can be so doped or so heated isn't calculated.", "The remaining notes are on the crystal's structure and ground state.", "Tb is calculated as trivalent, with its 4f electrons held in the core, so their moment and levels are left out. Its PAW file is pslibrary's, regenerated with an added f projector that was set by agreement with VASP.", "The ground state's values with spin–orbit coupling are our DFT code's without it, plus the changes that VASP finds in r²SCAN, since our DFT code can't add it with our PAW files that hold 4f electrons in the core."], "caution": "Some of these results are doubtful; see the notes after them.", "structure": {"cell": {"a": 3.476, "b": 16.056, "c": 9.501}, "sites": [["Tb", "4c", 0, 0.2438, 0.25], ["Tb", "8f", 0, 0.1066, 0.5606], ["W", "4c", 0, 0.054, 0.25], ["B", "4c", 0, 0.4575, 0.25], ["B", "8f", 0, 0.2726, 0.5333], ["B", "8f", 0, 0.3653, 0.6474], ["B", "8f", 0, 0.4797, 0.5925]], "relaxed_in": "r²SCAN", "starting_structure": "a calculated one from the Materials Project"}, "values": {"net_doping_per_cm3": [1e+18, 1e+19, 1e+20, 1e+21], "seebeck_coefficient_microvolt_per_K": {"300 K": [-18, -19, -27, -29], "600 K": [-9, -10, -17, -46], "900 K": [-7, -8, -12, -43]}, "seebeck_coefficient_with_scattering_by_density_of_states_microvolt_per_K": {"300 K": [-3, -2, -1, -6], "600 K": [-12, -12, -11, -10], "900 K": [-16, -16, -16, -15]}, "seebeck_coefficient_by_axis_microvolt_per_K": {"a": {"300 K": [-18, -19, -29, -33], "600 K": [-10, -11, -19, -56], "900 K": [-9, -10, -16, -55]}, "b": {"300 K": [-4, -5, -13, -30], "600 K": [-2, -3, -9, -39], "900 K": [-7, -7, -10, -32]}, "c": {"300 K": [-32, -32, -36, -21], "600 K": [-16, -17, -22, -36], "900 K": [-5, -5, -9, -32]}}, "conductivity_over_relaxation_time_1e18_per_ohm_m_s": {"300 K": [43, 43, 45, 75], "600 K": [54, 54, 55, 73], "900 K": [66, 66, 66, 77]}, "conductivity_over_relaxation_time_by_axis_1e18_per_ohm_m_s": {"a": {"300 K": [55, 55, 58, 100], "600 K": [72, 72, 73, 100], "900 K": [91, 91, 92, 110]}, "b": {"300 K": [36, 36, 37, 56], "600 K": [44, 44, 45, 56], "900 K": [51, 51, 51, 58]}, "c": {"300 K": [38, 38, 41, 66], "600 K": [46, 46, 47, 63], "900 K": [55, 55, 55, 63]}}, "undoped_seebeck_coefficient_microvolt_per_K": {"300 K": -18, "600 K": -9, "900 K": -7}, "undoped_seebeck_coefficient_with_scattering_by_density_of_states_microvolt_per_K": {"300 K": -3, "600 K": -12, "900 K": -16}, "undoped_seebeck_coefficient_by_axis_microvolt_per_K": {"a": {"300 K": -18, "600 K": -10, "900 K": -9}, "b": {"300 K": -4, "600 K": -2, "900 K": -7}, "c": {"300 K": -31, "600 K": -16, "900 K": -5}}, "undoped_conductivity_over_relaxation_time_1e18_per_ohm_m_s": {"300 K": 43, "600 K": 54, "900 K": 66}, "undoped_conductivity_over_relaxation_time_by_axis_1e18_per_ohm_m_s": {"a": {"300 K": 55, "600 K": 72, "900 K": 91}, "b": {"300 K": 36, "600 K": 44, "900 K": 51}, "c": {"300 K": 38, "600 K": 46, "900 K": 55}}, "undoped_carriers_of_each_sign_per_cm3": {"300 K": 1.7e+20, "600 K": 3.2e+20, "900 K": 5.4e+20}, "fermi_level_above_the_conduction_band_bottom_eV": {"300 K": [0.15, 0.15, 0.17, 0.27], "600 K": [0.15, 0.15, 0.16, 0.26], "900 K": [0.16, 0.16, 0.16, 0.25]}, "conductivity_mass_in_electron_masses": {"300 K": [0.17, 0.18, 0.19, 0.38], "600 K": [0.28, 0.28, 0.29, 0.43], "900 K": [0.4, 0.4, 0.41, 0.51]}, "seebeck_mass_in_electron_masses": {"300 K": [1.1, 1.1, 1.1, 1.1], "600 K": [1.2, 1.2, 1.2, 1.2], "900 K": [1.2, 1.2, 1.2, 1.2]}, "highest_power_factor_over_relaxation_time_1e10_W_per_m_K2_s": {"300 K": 7.6, "600 K": 16, "900 K": 14}, "doping_at_that_power_factor_per_cm3": {"300 K": 5e+20, "600 K": 1e+21, "900 K": 1e+21}, "seebeck_coefficient_at_that_power_factor_microvolt_per_K": {"300 K": -36, "600 K": -46, "900 K": -43}, "overlap_of_these_bands_eV": 0.22}, "ground_state": {"method": "r²SCAN", "program": "our DFT code", "energy_above_hull_meV_per_atom": 0, "magnetic_order_without_4f_moments": "none"}, "notes_on_the_results": {"notes": ["The bands are r²SCAN's, corrected by a fit to HSE06's own levels at 76 k-points. Near the edges the fit misses a point that is left out of it by about 10 meV, on average.", "The bands have an overlap of 0.22 eV, against an overlap of 0.21 eV in r²SCAN. A narrow gap or an overlap can change much with the method, and these results with it. The 4f electrons of Tb are held in the core. That leaves out their moments, which would scatter the carriers, and their levels, which may lie in the gap and trap them.", "Within 0.3 eV of their bottom, the conduction bands have minima at a point near k = (0.08, 0.12, 0) (4 valleys), at a point near k = (0.16, 0.4, 0.33) (8 valleys, 0.07 eV higher), at a point near k = (0.08, 0.99, 0) (2 valleys, 0.07 eV higher), at a point near k = (0.22, 0.56, 0) (4 valleys, 0.08 eV higher) and further off at other points. Here k is in the reciprocal axes of the conventional cell. Near the valence band's top the fit misses one of HSE06's own levels by 26 meV. Valleys with a barrier of under 15 meV between them count as one.", "These bands leave out spin–orbit coupling, which our DFT code can't give with the PAW files that we made to hold 4f in the core. It would change the coefficient wherever it splits or moves a band's edge. In VASP's r²SCAN, the bands have an overlap of 0.18 eV with it, and an overlap of 0.22 eV without.", "If the real crystal has a gap, even HSE06 may leave it too narrow or closed, since the structure was relaxed without one, which can move the bonds that set it.", "The undoped crystal's own electrons and holes change the coefficient by 10 μV/K or more up to 10²⁰ per cm³ at 300 K, up to 10²¹ at 600 K and up to 10²¹ at 900 K, and the second set's often at heavier doping and lower temperature too. Those values hang on the overlap, and on giving electrons and holes the same relaxation time.", "The undoped values hang on the overlap, and the coefficient above all on the assumption that electrons and holes have the same relaxation time.", "The highest power factor is sought among the dopings of 10¹⁷ to 10²¹ per cm³ that give the coefficient the carriers' own sign, and leave the Fermi level within 0.5 eV of the overlap. At 600 and 900 K it is still rising at one of those limits. At 300, 600 and 900 K its coefficient is under 100 μV/K in size, so the carriers' own conduction of heat would leave a poor thermoelectric."]}, "run_times": {"this_property": ["Our DFT code, r²SCAN single point with band energies, 10 runs (22 atoms, 240 k-points): from 11 s (bands at 45 k-points) to 52 s (bands at 129 k-points) on 16 vCPUs (Intel Xeon), summing to 3.6 min.", "Gaussian-process model of a hybrid's correction to the bands, 4 runs: 3 to 5 s each on 4 vCPUs (Intel Xeon), summing to 15 s.", "Our DFT code, HSE06 single point with band energies, 3 runs (22 atoms, 24 k-points, light settings): from 4.2 min (bands at 20 k-points) to 5.4 min (bands at 25 k-points) on 16 vCPUs (Intel Xeon), summing to 14 min.", "BoltzTraP2, band interpolation and Boltzmann transport (22 atoms, 10 bands, 721 irreducible k-points): 33 s on 4 vCPUs (Intel Xeon).", "BoltzTraP2, band interpolation and search for valleys (22 atoms, 10 bands, 721 irreducible k-points): 21 s on 4 vCPUs (Intel Xeon).", "Together these used 4.8 vCPU-hours."]}}